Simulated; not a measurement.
{"material": "amorphous SiO₂/largely crystalline HfO₂ with an oxide layer of 75% Ca and 25% P", "family": "dipole layers between amorphous silica and largely crystalline hafnia", "design": {"dopant": "P", "codopant": "Ca", "share": 75}, "added_cations_1e14_per_cm2": {"Ca": 5.44, "P": 1.81}, "method": "Learned potentials made this structure. NEP89 quenched the two films, and PET-MAD relaxed them, and then, with every mass set to 25 u, melted the middle of the stack at 5000 K, held it at 3200 K for 4.5 ps, cooled it to 1400 K in 9 ps and then to 100 K, and relaxed it. r²SCAN at 500 eV (PAW, Γ point, dipole correction) then relaxed it for up to 12 steps, towards 0.12 eV/Å. Atoms tagged 0 stayed where the potentials put them, and those tagged 2 moved as one body. The undoped stacks' and crystalline oxides' values were calculated beforehand in the DFT code, with the same PAW files. A threshold shift is the vacuum step of a blank, which is the same stack with a layer of HfO₂, less this stack's. In trials with P alone, no chain of bonds joined the silica to the hafnia in 3 of 16 cells. The shift of such a cell is that of two separate faces with the oxide between them, and not of a bonded gate stack.", "check_against_measurements": "This method missed its check: for six elements, differences between mean shifts were 0.32 V off, where 0.25 was allowed and predicting no change gives 0.44. That supports a large change's direction, and not its size. The other quantities are unchecked. No measured shift was compared for Ca. No measured shift was compared for P.", "limits": "There is no silicon channel, gate metal or fixed charge, and the layer was put at the interface by hand. The potentials have no explicit long-range electrostatics. PET-MAD's energies favour large dipoles more than r²SCAN's do, so it probably exaggerates differences between layers. The slab's free faces can set its gap. The melt's height is fixed by an assumed volume for each oxide, which the added thickness mostly repeats.", "note": "This is one small glass. Its step scatters from glass to glass by 0.6 to 1.2 V, depending on the layer, so only the mean of many is a prediction. A state's shares are as the DFT code divides it among the atoms, and another division would give other shares.", "zero_of_the_shifts": "The blank only adds HfO₂ to HfO₂, which should shift nothing, yet its vacuum step lies 0.26 ± 0.05 V from that of the stack with no layer, for an unknown cause. So the zero of these shifts is unsure by about that much, and those from the blank were mostly more negative than the measured ones.", "threshold_shift_of_all_cells_V": {"mean": -0.69, "standard_error": 0.088, "cells": 128, "mean_from_the_stack_with_no_layer": -0.425}, "r2SCAN": {"vacuum_step_hafnia_less_silica_eV": -0.851, "slab_gap_eV": 4.096, "highest_filled_state_shares": {"O": 0.94, "Si": 0.03, "Hf": 0.01, "Ca": 0.02, "P": 0.0}, "lowest_empty_state_shares": {"O": 0.4, "Si": 0.0, "Hf": 0.6, "Ca": 0.0, "P": 0.0}, "threshold_shift_V": 0.077, "largest_force_left_eV_per_angstrom": 0.086, "dopants": {"Ca": {"effective_coordination_number": 4.69, "oxygen_bond_angstrom": 2.314, "share_of_its_oxygens_on_Si": 0.22, "share_of_its_oxygens_on_Hf": 0.61}, "P": {"effective_coordination_number": 3.96, "oxygen_bond_angstrom": 1.54, "share_of_its_oxygens_on_Si": 0.12, "share_of_its_oxygens_on_Hf": 0.25}}, "Si_O_Si_bridges": 45, "oxygens_on_one_Si": 6, "O_O_bonds": 0}, "structure_from_the_learned_potentials": {"cell_angstrom": [10.5, 10.5, 29.0], "elements": "O O O O O O Si O O O O Si O Si O O O O O O Si Si O O O Si O O Si Si O O Si O O O Si Si O O O Si O Si O Si O O O O O Si Si Si O O Si Si O Si O Si O Si O O O Si O O O Si O O O Hf O O O Hf Hf Hf O O O Hf Hf O O O O O O O O O O O Hf O O Hf O Hf O Hf O O Hf Hf O O Hf O O Hf Hf Hf O O O O O Hf Hf Hf O O O O O O Hf O O O Hf Hf O O Hf Hf O O Ca P O Ca O Ca O O O P O O Ca O Ca O O O Ca", "tags": "1000110101101101010001000110101111010011010010111001100011011011001000101211222212112122121222211111122121122121211221122221211112122112111222121111111111111111111", "positions_angstrom": [[3.765, 9.282, 11.738], [0.661, 9.747, 8.111], [6.392, 0.08, 5.846], [7.056, 6.276, 7.736], [7.68, 4.103, 11.954], [6.55, 4.397, 9.556], [3.548, 4.322, 8.358], [8.939, 1.835, 11.794], [1.014, 5.761, 5.488], [2.998, 8.293, 9.444], [5.81, 8.338, 10.271], [2.032, 4.522, 5.787], [4.166, 6.836, 11.495], [7.255, 8.941, 9.696], [0.21, 8.219, 5.993], [8.624, 1.925, 9.318], [8.786, 9.761, 6.836], [3.678, 5.392, 9.514], [6.623, 9.384, 8.26], [3.448, 2.837, 9.005], [7.683, 5.137, 8.667], [4.215, 8.188, 10.574], [4.848, 4.446, 7.388], [6.923, 8.059, 5.911], [3.56, 4.6, 5.135], [9.783, 6.831, 9.351], [4.949, 4.264, 11.603], [0.083, 6.417, 7.899], [1.935, 9.593, 9.239], [8.781, 2.547, 7.86], [0.567, 6.122, 13.128], [2.308, 4.959, 11.661], [2.201, 9.646, 12.177], [2.395, 0.506, 13.08], [0.452, 0.403, 5.733], [10.335, 4.201, 11.416], [10.4, 6.648, 6.289], [6.131, 1.59, 6.413], [0.439, 6.675, 10.504], [9.599, 8.239, 14.031], [1.228, 3.154, 5.338], [0.76, 5.522, 11.646], [7.602, 1.926, 6.973], [0.953, 1.858, 6.299], [8.716, 8.131, 9.446], [5.069, 4.354, 5.782], [8.741, 5.672, 9.729], [7.278, 8.142, 12.709], [6.463, 2.112, 10.861], [2.431, 1.623, 6.908], [10.278, 2.245, 7.353], [9.148, 3.406, 12.213], [7.9, 1.343, 10.639], [3.51, 1.493, 8.101], [5.62, 2.829, 5.462], [5.017, 1.381, 7.567], [8.092, 7.572, 13.941], [6.391, 3.739, 11.035], [8.871, 6.285, 5.803], [3.792, 5.308, 11.122], [1.38, 9.853, 10.767], [7.275, 6.494, 6.144], [8.411, 5.981, 13.964], [0.552, 7.526, 14.01], [2.263, 4.556, 7.399], [8.531, 4.134, 7.728], [7.653, 10.261, 10.556], [10.399, 9.663, 6.665], [6.222, 5.468, 5.389], [3.064, 0.186, 8.91], [1.575, 8.507, 13.115], [7.186, 9.444, 6.725], [1.846, 4.299, 18.561], [3.967, 10.3, 23.853], [3.993, 9.21, 20.079], [9.297, 8.185, 19.796], [9.204, 2.653, 21.851], [7.464, 7.86, 23.807], [7.469, 10.302, 23.855], [5.715, 3.901, 23.435], [5.746, 2.437, 19.682], [7.466, 1.242, 22.33], [9.592, 3.438, 13.753], [7.478, 1.444, 20.249], [3.965, 2.607, 23.802], [2.299, 2.65, 19.652], [3.97, 6.487, 22.329], [9.216, 0.123, 22.041], [4.374, 4.703, 16.74], [3.964, 5.05, 23.861], [0.354, 9.319, 19.485], [2.21, 2.647, 21.85], [0.47, 5.047, 23.865], [9.212, 7.901, 21.85], [5.718, 0.124, 22.038], [9.304, 6.991, 18.148], [7.516, 8.993, 19.249], [4.165, 3.802, 19.641], [3.732, 5.37, 18.514], [5.728, 6.433, 18.191], [2.472, 1.459, 18.124], [5.719, 9.152, 23.427], [5.712, 2.65, 21.847], [5.744, 5.979, 15.885], [7.465, 5.052, 23.865], [9.076, 2.65, 19.711], [5.393, 1.505, 17.947], [0.46, 2.605, 23.806], [9.214, 3.902, 23.44], [5.667, 8.04, 19.6], [5.718, 5.371, 22.045], [4.476, 7.129, 14.97], [7.466, 6.49, 22.335], [3.92, 6.684, 20.124], [7.943, 2.413, 15.856], [2.22, 9.149, 23.428], [0.47, 6.484, 22.332], [8.385, 4.431, 15.116], [10.479, 1.859, 15.918], [2.226, 7.896, 21.843], [7.459, 2.608, 23.808], [3.974, 7.858, 23.801], [9.218, 5.375, 22.053], [2.12, 8.125, 19.676], [3.966, 1.238, 22.328], [0.384, 5.648, 17.855], [0.512, 6.788, 20.181], [7.448, 6.699, 20.259], [0.438, 1.897, 20.141], [0.475, 7.855, 23.799], [3.971, 1.35, 20.228], [2.218, 5.369, 22.042], [9.217, 9.153, 23.433], [7.169, 3.784, 19.3], [2.218, 6.746, 18.04], [0.468, 10.296, 23.858], [7.769, 5.554, 18.652], [3.967, 0.042, 18.537], [3.049, 2.167, 14.849], [2.214, 0.121, 22.039], [0.465, 1.237, 22.332], [2.216, 3.9, 23.435], [2.455, 9.31, 18.037], [5.719, 7.899, 21.843], [0.79, 0.137, 17.411], [9.07, 1.527, 16.406], [9.58, 4.506, 19.006], [7.27, 9.238, 16.978], [7.098, 7.79, 15.278], [5.21, 2.651, 15.831], [7.625, 5.405, 16.72], [8.846, 0.037, 16.221], [4.54, 0.18, 14.489], [3.084, 0.662, 14.536], [2.272, 10.319, 15.51], [6.307, 4.382, 14.819], [5.355, 8.629, 13.558], [9.148, 1.715, 17.963], [1.094, 3.465, 14.893], [5.212, 9.086, 17.833], [1.086, 7.227, 15.473], [10.258, 4.742, 16.224], [2.922, 8.156, 16.155]]}, "structure_after_r2SCAN": {"cell_angstrom": [10.5, 10.5, 29.0], "elements": "O O O O O O Si O O O O Si O Si O O O O O O Si Si O O O Si O O Si Si O O Si O O O Si Si O O O Si O Si O Si O O O O O Si Si Si O O Si Si O Si O Si O Si O O O Si O O O Si O O O Hf O O O Hf Hf Hf O O O Hf Hf O O O O O O O O O O O Hf O O Hf O Hf O Hf O O Hf Hf O O Hf O O Hf Hf Hf O O O O O Hf Hf Hf O O O O O O Hf O O O Hf Hf O O Hf Hf O O Ca P O Ca O Ca O O O P O O Ca O Ca O O O Ca", "tags": "1000110101101101010001000110101111010011010010111001100011011011001000101211222212112122121222211111122121122121211221122221211112122112111222121111111111111111111", "positions_angstrom": [[3.713, 9.343, 11.725], [0.661, 9.747, 8.111], [6.392, 0.08, 5.846], [7.056, 6.276, 7.736], [7.584, 4.171, 11.937], [6.523, 4.416, 9.532], [3.548, 4.322, 8.358], [8.876, 1.921, 11.816], [1.014, 5.761, 5.488], [2.934, 8.301, 9.458], [5.727, 8.386, 10.223], [2.032, 4.522, 5.787], [4.099, 6.865, 11.483], [7.215, 8.961, 9.729], [0.21, 8.219, 5.993], [8.619, 1.97, 9.333], [8.786, 9.761, 6.836], [3.635, 5.414, 9.496], [6.623, 9.384, 8.26], [3.448, 2.837, 9.005], [7.683, 5.137, 8.667], [4.16, 8.219, 10.58], [4.848, 4.446, 7.388], [6.923, 8.059, 5.911], [3.56, 4.6, 5.135], [9.757, 6.855, 9.342], [4.873, 4.281, 11.561], [0.083, 6.417, 7.899], [1.915, 9.613, 9.235], [8.781, 2.547, 7.86], [0.546, 6.25, 13.123], [2.242, 5.004, 11.65], [2.157, 9.758, 12.147], [2.348, 0.684, 12.936], [0.452, 0.403, 5.733], [10.271, 4.282, 11.44], [10.4, 6.648, 6.289], [6.131, 1.59, 6.413], [0.408, 6.736, 10.501], [9.504, 8.446, 13.745], [1.228, 3.154, 5.338], [0.71, 5.594, 11.652], [7.602, 1.926, 6.973], [0.953, 1.858, 6.299], [8.681, 8.142, 9.453], [5.069, 4.354, 5.782], [8.737, 5.679, 9.726], [7.161, 8.362, 12.448], [6.416, 2.142, 10.849], [2.431, 1.623, 6.908], [10.278, 2.245, 7.353], [9.057, 3.502, 12.21], [7.869, 1.395, 10.642], [3.51, 1.493, 8.101], [5.62, 2.829, 5.462], [5.017, 1.381, 7.567], [7.982, 7.808, 13.686], [6.319, 3.768, 11.006], [8.871, 6.285, 5.803], [3.725, 5.345, 11.105], [1.332, 9.913, 10.742], [7.275, 6.494, 6.144], [8.292, 6.219, 13.748], [0.423, 7.697, 13.931], [2.263, 4.556, 7.399], [8.531, 4.134, 7.728], [7.629, 10.319, 10.524], [10.399, 9.663, 6.665], [6.222, 5.468, 5.389], [3.064, 0.186, 8.91], [1.551, 8.666, 13.159], [7.186, 9.444, 6.725], [1.632, 4.686, 18.408], [3.75, 10.699, 23.705], [3.79, 9.602, 19.936], [9.101, 8.559, 19.66], [8.986, 3.052, 21.703], [7.246, 8.259, 23.659], [7.252, 10.702, 23.708], [5.497, 4.3, 23.287], [5.528, 2.832, 19.532], [7.249, 1.642, 22.182], [9.428, 3.636, 13.754], [7.256, 1.858, 20.11], [3.747, 3.006, 23.654], [2.087, 3.035, 19.499], [3.752, 6.886, 22.182], [8.999, 0.522, 21.894], [4.142, 5.05, 16.592], [3.746, 5.45, 23.713], [0.154, 9.696, 19.337], [1.992, 3.046, 21.702], [0.252, 5.446, 23.717], [8.994, 8.3, 21.702], [5.501, 0.523, 21.89], [9.081, 7.394, 17.979], [7.323, 9.364, 19.148], [3.945, 4.196, 19.505], [3.516, 5.748, 18.372], [5.521, 6.814, 18.022], [2.266, 1.848, 17.971], [5.502, 9.551, 23.28], [5.495, 3.05, 21.699], [5.52, 6.291, 15.753], [7.247, 5.451, 23.717], [8.859, 3.04, 19.56], [5.16, 1.912, 17.804], [0.242, 3.004, 23.658], [8.996, 4.301, 23.292], [5.46, 8.426, 19.464], [5.501, 5.77, 21.898], [4.336, 7.567, 14.895], [7.249, 6.89, 22.187], [3.717, 7.07, 19.974], [7.713, 2.765, 15.794], [2.003, 9.548, 23.28], [0.253, 6.884, 22.185], [8.19, 4.749, 15.0], [10.237, 2.113, 15.815], [2.008, 8.295, 21.695], [7.242, 3.008, 23.66], [3.756, 8.257, 23.653], [9.0, 5.774, 21.905], [1.928, 8.504, 19.531], [3.749, 1.637, 22.18], [0.177, 6.049, 17.693], [0.297, 7.17, 20.026], [7.232, 7.052, 20.104], [0.223, 2.29, 19.989], [0.257, 8.254, 23.652], [3.751, 1.734, 20.074], [2.001, 5.768, 21.895], [9.0, 9.553, 23.285], [6.944, 4.145, 19.047], [2.018, 7.131, 17.91], [0.25, 10.695, 23.711], [7.554, 5.931, 18.484], [3.777, 0.422, 18.383], [2.853, 2.499, 14.627], [1.997, 0.52, 21.891], [0.248, 1.636, 22.184], [1.998, 4.3, 23.288], [2.267, 9.68, 17.887], [5.502, 8.299, 21.695], [0.586, 0.516, 17.338], [8.818, 1.83, 16.308], [9.355, 4.9, 18.854], [7.154, 9.377, 16.847], [7.001, 8.118, 15.005], [5.042, 2.939, 15.681], [7.424, 5.845, 16.533], [8.527, 0.362, 16.084], [4.442, 0.591, 14.417], [2.958, 0.988, 14.395], [2.149, 10.676, 15.391], [6.111, 4.709, 14.691], [5.356, 9.038, 13.534], [8.943, 2.004, 17.861], [0.906, 3.749, 14.867], [5.061, 9.48, 17.709], [0.81, 7.469, 15.46], [10.026, 5.039, 16.129], [2.679, 8.495, 16.007]]}, "run_times": ["melt and quench of 2 cells with the learned potential PET-MAD, 64 runs (163 atoms): 2,156 to 5,299 s each on 4 vCPUs (AMD EPYC, Intel Xeon).", "r²SCAN relaxation, 128 runs (163 atoms): 114 to 1,486 s each on 16 vCPUs (AMD EPYC, Intel Xeon).", "HSE06 single point, 4 runs (163 atoms): 415 to 686 s each on 16 vCPUs (AMD EPYC, Intel Xeon)."]}